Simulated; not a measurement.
{"material": "amorphous SiO₂/largely crystalline HfO₂ with an oxide layer of 75% Al and 25% Gd", "family": "dipole layers between amorphous silica and largely crystalline hafnia", "design": {"dopant": "Al", "codopant": "Gd", "share": 25}, "added_cations_1e14_per_cm2": {"Al": 5.44, "Gd": 1.81}, "method": "Learned potentials made this structure. NEP89 quenched the two films, and PET-MAD relaxed them, and then, with every mass set to 25 u, melted the middle of the stack at 5000 K, held it at 3200 K for 4.5 ps, cooled it to 1400 K in 9 ps and then to 100 K, and relaxed it. r²SCAN in VASP at 420 eV (PAW, Γ point, dipole correction) then relaxed it for up to 12 steps, towards 0.12 eV/Å. Atoms tagged 0 stayed where the potentials put them, and those tagged 2 moved as one body. A threshold shift is the vacuum step of a blank, which is the same stack with a layer of HfO₂, less this stack's. The learned potential is poor for open 4f shells, so it melted Y in place of Gd, and only the DFT relaxation tells the two apart. There Gd is trivalent, with its 4f electrons held in the core, so their levels are left out of the gap. Our DFT code has no PAW file of Eu, Gd or Yb with 4f in the core, so VASP calculated these cells. The undoped ones are our DFT code's.", "check_against_measurements": "This method missed its check: for six elements, differences between mean shifts were 0.32 V off, where 0.25 was allowed and predicting no change gives 0.44. That supports a large change's direction, and not its size. The other quantities are unchecked. Measured with Al alone, in other stacks: +40 mV for each 10¹⁴/cm² (Suarez-Segovia et al., IEEE Electron Device Letters), and +0.12 V for 0.56 nm of its oxide (Zheng et al., IEEE Transactions on Electron Devices, 2022). Measured with Gd alone, in other stacks: about −0.35 V from a cap of unknown dose, though +0.11 V without the gate's silicon overlayer (Caraveo-Frescas et al., Applied Physics Letters, 2012).", "limits": "There is no silicon channel, gate metal or fixed charge, and the layer was put at the interface by hand. The potentials have no explicit long-range electrostatics. PET-MAD's energies favour large dipoles more than r²SCAN's do, so it probably exaggerates differences between layers. The slab's free faces can set its gap. The melt's height is fixed by an assumed volume for each oxide, which the added thickness mostly repeats.", "note": "This is one small glass. Its step scatters from glass to glass by 0.6 to 1.2 V, depending on the layer, so only the mean of many is a prediction. A state's shares are of its weight inside VASP's PAW spheres, and another division would give other shares.", "zero_of_the_shifts": "The blank only adds HfO₂ to HfO₂, which should shift nothing, yet its vacuum step lies 0.26 ± 0.05 V from that of the stack with no layer, for an unknown cause. So the zero of these shifts is unsure by about that much, and those from the blank were mostly more negative than the measured ones. This layer's mean shift is negative from the blank and positive from the stack with no layer, so the calculation doesn't show which way it moves a threshold.", "threshold_shift_of_all_cells_V": {"mean": -0.094, "standard_error": 0.076, "cells": 127, "mean_from_the_stack_with_no_layer": 0.171}, "r2SCAN": {"vacuum_step_hafnia_less_silica_eV": -2.27, "slab_gap_eV": 4.087, "highest_filled_state_shares": {"Si": 0.0, "O": 0.97, "Hf": 0.02, "Gd": 0.0, "Al": 0.0}, "lowest_empty_state_shares": {"Si": 0.0, "O": 0.15, "Hf": 0.85, "Gd": 0.0, "Al": 0.0}, "threshold_shift_V": 0.338, "largest_force_left_eV_per_angstrom": 0.093, "dopants": {"Al": {"effective_coordination_number": 3.95, "oxygen_bond_angstrom": 1.77, "share_of_its_oxygens_on_Si": 0.2, "share_of_its_oxygens_on_Hf": 0.75}, "Gd": {"effective_coordination_number": 5.93, "oxygen_bond_angstrom": 2.336, "share_of_its_oxygens_on_Si": 0.0, "share_of_its_oxygens_on_Hf": 0.85}}, "Si_O_Si_bridges": 43, "oxygens_on_one_Si": 10, "O_O_bonds": 0}, "structure_from_the_learned_potentials": {"cell_angstrom": [10.5, 10.5, 29.0], "elements": "Si O O O O Si Si O O O Si O Si O O Si Si O Si Si O O O O O O O Si O O Si O O O O O O O Si O Si Si O O Si O Si O O O O Si O O O O Si O O O Si O O Si O O Si O O Si Si Si O Hf Hf O O O O O O O O Hf O Hf O O O O O Hf O Hf O Hf O O O O O Hf Hf O O Hf Hf O O O O O Hf Hf O O O O Hf Hf O O O O Hf Hf O O O O Hf Hf O O Hf Hf O Hf Hf O O O Hf O O O O O Gd Al O O O Al Al Al Al Gd O Al O O O O", "tags": "00000101101101110010101010110010110000110110010101101101111000011010010022122212111111222121212112212111221211122211112212211211122222211221221111111111111111111111", "positions_angstrom": [[2.89, 8.423, 5.967], [7.888, 6.806, 6.315], [8.286, 2.009, 7.294], [9.665, 8.575, 5.819], [4.387, 8.602, 5.392], [7.858, 4.855, 12.541], [6.776, 9.222, 8.849], [4.009, 3.137, 10.112], [8.633, 2.866, 15.977], [8.072, 8.752, 7.985], [0.388, 9.526, 12.557], [0.123, 5.688, 10.745], [1.938, 3.24, 7.034], [7.232, 10.398, 9.849], [0.721, 5.721, 13.436], [9.111, 5.86, 10.117], [1.843, 8.073, 8.508], [3.144, 2.26, 6.555], [8.354, 7.736, 12.136], [1.388, 6.0, 6.509], [6.331, 2.196, 10.641], [4.971, 0.527, 5.802], [9.465, 8.766, 12.728], [1.742, 9.541, 5.61], [8.11, 4.854, 10.912], [8.966, 5.626, 8.504], [8.739, 7.384, 10.579], [8.105, 1.401, 15.434], [0.643, 9.047, 7.967], [0.4, 2.81, 6.73], [10.457, 1.188, 10.401], [2.182, 4.626, 6.271], [4.236, 8.549, 11.606], [6.408, 4.521, 13.11], [7.006, 9.18, 5.557], [5.868, 2.868, 6.246], [1.496, 6.551, 8.04], [10.315, 5.756, 6.212], [2.732, 7.967, 11.476], [6.068, 8.025, 9.691], [8.16, 8.385, 6.39], [7.384, 1.034, 11.021], [10.458, 3.065, 17.91], [10.125, 0.452, 6.339], [8.85, 5.644, 6.88], [1.414, 1.906, 10.604], [0.329, 9.528, 6.429], [2.147, 8.326, 10.025], [4.987, 1.571, 8.306], [8.954, 1.551, 10.988], [2.6, 6.387, 11.698], [9.874, 1.693, 7.311], [0.29, 10.296, 11.16], [6.818, 8.253, 12.131], [2.157, 7.042, 5.532], [8.366, 6.371, 13.017], [5.602, 7.681, 11.194], [1.963, 4.077, 11.455], [6.775, 0.567, 12.44], [5.635, 9.435, 7.722], [4.702, 1.822, 6.713], [6.578, 3.609, 8.608], [3.113, 8.473, 7.584], [1.268, 5.469, 11.889], [0.929, 10.302, 13.923], [1.97, 3.516, 8.619], [2.36, 3.165, 10.169], [10.328, 1.296, 8.796], [8.047, 4.34, 6.416], [5.442, 2.694, 9.416], [7.188, 3.207, 7.138], [5.518, 9.542, 6.108], [3.578, 2.103, 21.78], [0.078, 0.632, 23.174], [1.937, 7.594, 17.918], [7.074, 2.102, 21.785], [5.323, 4.59, 23.55], [5.329, 7.031, 23.601], [5.295, 9.156, 19.831], [5.33, 9.839, 23.547], [7.143, 8.453, 17.974], [9.884, 5.659, 15.818], [8.942, 8.62, 19.945], [3.384, 10.228, 19.484], [1.565, 0.556, 16.266], [9.96, 3.927, 14.817], [0.075, 4.63, 21.593], [0.072, 7.354, 21.788], [0.083, 9.882, 21.589], [1.585, 0.73, 19.184], [1.83, 9.837, 23.544], [5.165, 7.689, 18.229], [3.575, 4.631, 21.595], [1.999, 2.425, 18.013], [0.076, 2.105, 21.787], [6.939, 4.733, 19.526], [1.851, 8.716, 19.886], [3.576, 7.352, 21.791], [8.824, 4.59, 23.549], [8.627, 5.549, 18.719], [7.08, 7.35, 21.782], [10.288, 10.151, 15.74], [10.452, 4.578, 19.391], [9.989, 8.234, 15.343], [1.83, 1.778, 23.597], [3.579, 0.632, 23.172], [5.534, 0.365, 13.963], [8.822, 7.034, 23.608], [6.36, 9.28, 14.636], [9.033, 0.669, 19.377], [8.754, 3.358, 19.929], [3.582, 9.876, 21.59], [7.076, 5.884, 23.177], [8.824, 3.22, 22.076], [6.77, 3.398, 17.927], [5.844, 6.281, 19.367], [6.525, 1.489, 15.235], [0.55, 6.32, 18.585], [7.075, 0.634, 23.176], [8.826, 8.47, 22.073], [0.122, 8.997, 17.696], [1.824, 4.586, 23.549], [8.83, 9.843, 23.541], [3.578, 1.477, 14.29], [8.505, 2.232, 18.139], [1.825, 8.468, 22.073], [6.655, 1.011, 18.643], [3.906, 1.528, 18.52], [1.872, 6.998, 15.922], [5.324, 1.783, 23.603], [5.325, 3.222, 22.075], [5.329, 8.468, 22.074], [1.82, 7.029, 23.603], [7.077, 9.88, 21.592], [0.071, 5.882, 23.179], [7.296, 9.808, 19.444], [1.739, 3.544, 19.667], [1.827, 3.22, 22.073], [3.573, 5.882, 23.18], [5.256, 7.243, 16.317], [8.824, 1.783, 23.602], [7.077, 4.628, 21.594], [0.057, 9.904, 19.518], [3.836, 9.502, 14.637], [1.133, 3.036, 14.561], [4.525, 6.752, 14.002], [3.471, 6.409, 18.045], [8.657, 0.555, 16.798], [3.684, 5.695, 15.854], [2.87, 3.038, 14.722], [3.504, 9.049, 17.911], [2.944, 3.472, 16.525], [5.256, 6.147, 11.411], [5.049, 8.179, 14.829], [5.494, 2.303, 18.649], [0.408, 6.784, 14.89], [4.876, 5.365, 12.967], [9.077, 7.258, 17.482], [3.76, 4.358, 14.006], [2.52, 0.15, 14.792], [8.925, 3.827, 13.195], [1.646, 8.514, 12.524], [5.425, 3.352, 20.019], [9.12, 0.727, 14.414]]}, "structure_after_r2SCAN": {"cell_angstrom": [10.5, 10.5, 29.0], "elements": "Si O O O O Si Si O O O Si O Si O O Si Si O Si Si O O O O O O O Si O O Si O O O O O O O Si O Si Si O O Si O Si O O O O Si O O O O Si O O O Si O O Si O O Si O O Si Si Si O Hf Hf O O O O O O O O Hf O Hf O O O O O Hf O Hf O Hf O O O O O Hf Hf O O Hf Hf O O O O O Hf Hf O O O O Hf Hf O O O O Hf Hf O O O O Hf Hf O O Hf Hf O Hf Hf O O O Hf O O O O O Gd Al O O O Al Al Al Al Gd O Al O O O O", "tags": "00000101101101110010101010110010110000110110010101101101111000011010010022122212111111222121212112212111221211122211112212211211122222211221221111111111111111111111", "positions_angstrom": [[2.89, 8.423, 5.967], [7.888, 6.806, 6.315], [8.286, 2.009, 7.294], [9.665, 8.575, 5.819], [4.387, 8.602, 5.392], [8.119, 4.742, 12.524], [6.776, 9.222, 8.849], [4.065, 3.113, 10.115], [9.147, 2.716, 15.863], [8.072, 8.752, 7.985], [0.527, 9.398, 12.518], [0.251, 5.694, 10.68], [1.938, 3.24, 7.034], [7.276, 10.399, 9.817], [0.965, 5.571, 13.367], [9.221, 5.832, 10.091], [1.843, 8.073, 8.508], [3.144, 2.26, 6.555], [8.465, 7.666, 12.155], [1.388, 6.0, 6.509], [6.41, 2.161, 10.631], [4.971, 0.527, 5.802], [9.568, 8.711, 12.73], [1.742, 9.541, 5.61], [8.317, 4.751, 10.898], [8.966, 5.626, 8.504], [8.816, 7.333, 10.59], [8.562, 1.268, 15.317], [0.643, 9.047, 7.967], [0.4, 2.81, 6.73], [10.563, 1.089, 10.374], [2.182, 4.626, 6.271], [4.317, 8.379, 11.586], [6.672, 4.363, 13.064], [7.006, 9.18, 5.557], [5.868, 2.868, 6.246], [1.496, 6.551, 8.04], [10.315, 5.756, 6.212], [2.817, 7.819, 11.404], [6.129, 8.008, 9.691], [8.16, 8.385, 6.39], [7.502, 1.018, 10.976], [11.017, 2.897, 17.76], [10.125, 0.452, 6.339], [8.85, 5.644, 6.88], [1.57, 1.728, 10.508], [0.329, 9.528, 6.429], [2.202, 8.317, 10.014], [4.987, 1.571, 8.306], [9.078, 1.489, 10.987], [2.756, 6.222, 11.506], [9.874, 1.693, 7.311], [0.396, 10.19, 11.136], [6.902, 8.127, 12.155], [2.157, 7.042, 5.532], [8.546, 6.281, 13.011], [5.709, 7.564, 11.17], [1.945, 3.912, 11.415], [6.981, 0.509, 12.409], [5.635, 9.435, 7.722], [4.702, 1.822, 6.713], [6.578, 3.609, 8.608], [3.113, 8.473, 7.584], [1.402, 5.367, 11.78], [1.31, 10.168, 13.795], [1.97, 3.516, 8.619], [2.422, 3.064, 10.121], [10.328, 1.296, 8.796], [8.047, 4.34, 6.416], [5.492, 2.666, 9.422], [7.188, 3.207, 7.138], [5.518, 9.542, 6.108], [4.163, 1.948, 21.591], [0.662, 0.478, 22.984], [2.483, 7.443, 17.8], [7.658, 1.947, 21.595], [5.908, 4.435, 23.361], [5.913, 6.876, 23.412], [5.866, 8.994, 19.662], [5.914, 9.684, 23.357], [7.676, 8.33, 17.814], [10.356, 5.536, 15.763], [9.516, 8.463, 19.761], [3.97, 10.068, 19.304], [2.016, 0.432, 16.13], [10.379, 3.856, 14.685], [0.659, 4.475, 21.404], [0.657, 7.199, 21.598], [0.668, 9.726, 21.4], [2.166, 0.553, 19.028], [2.415, 9.682, 23.355], [5.718, 7.543, 18.046], [4.16, 4.476, 21.405], [2.519, 2.227, 17.856], [0.66, 1.95, 21.598], [7.513, 4.567, 19.355], [2.427, 8.566, 19.724], [4.161, 7.196, 21.601], [9.408, 4.435, 23.359], [9.22, 5.344, 18.59], [7.665, 7.195, 21.592], [10.745, 10.025, 15.624], [11.032, 4.403, 19.229], [10.483, 8.12, 15.208], [2.415, 1.623, 23.407], [4.163, 0.477, 22.982], [5.901, 0.282, 13.996], [9.407, 6.879, 23.419], [6.762, 9.195, 14.613], [9.618, 0.499, 19.186], [9.332, 3.176, 19.77], [4.167, 9.721, 21.4], [7.661, 5.729, 22.988], [9.409, 3.065, 21.886], [7.333, 3.253, 17.767], [6.455, 6.122, 19.133], [6.973, 1.391, 15.218], [1.132, 6.162, 18.495], [7.66, 0.48, 22.986], [9.41, 8.315, 21.883], [0.707, 8.849, 17.547], [2.408, 4.431, 23.36], [9.415, 9.688, 23.352], [3.963, 1.337, 14.158], [9.062, 2.083, 17.992], [2.41, 8.312, 21.883], [7.224, 0.882, 18.542], [4.471, 1.362, 18.349], [2.347, 6.825, 15.827], [5.908, 1.628, 23.414], [5.91, 3.067, 21.886], [5.914, 8.313, 21.885], [2.404, 6.874, 23.413], [7.661, 9.725, 21.403], [0.656, 5.727, 22.989], [7.868, 9.666, 19.268], [2.3, 3.351, 19.511], [2.411, 3.065, 21.884], [4.158, 5.727, 22.991], [5.778, 7.089, 16.152], [9.409, 1.628, 23.413], [7.662, 4.473, 21.404], [0.634, 9.756, 19.351], [4.236, 9.352, 14.532], [1.504, 2.892, 14.467], [4.896, 6.614, 13.883], [4.019, 6.275, 17.938], [9.141, 0.405, 16.672], [4.188, 5.504, 15.751], [3.233, 2.889, 14.575], [4.062, 8.895, 17.744], [3.432, 3.274, 16.371], [5.459, 5.997, 11.294], [5.48, 8.04, 14.681], [6.052, 2.155, 18.468], [0.872, 6.658, 14.809], [5.162, 5.211, 12.842], [9.601, 7.12, 17.389], [4.032, 4.228, 13.824], [2.919, -0.004, 14.633], [9.224, 3.742, 13.154], [1.668, 8.232, 12.467], [6.003, 3.191, 19.851], [9.54, 0.574, 14.277]]}, "run_times": ["melt and quench of 2 cells with the learned potential PET-MAD, 64 runs (164 atoms): 2,095 to 5,584 s each on 4 vCPUs (AMD EPYC, Intel Xeon).", "r²SCAN relaxation in VASP, 128 runs (164 atoms): 663 to 18,390 s each on 16 vCPUs (AMD EPYC, Intel Xeon).", "HSE06 single point in VASP, 4 runs (164 atoms): 1,049 to 1,639 s each on 16 vCPUs (AMD EPYC, Intel Xeon)."]}